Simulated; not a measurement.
{"material": "KNbO₃/PbSnO₃ on PbSnO₃(001)", "family": "junctions of perovskite oxides", "design": {"substrate": "PbSnO3", "face": "001", "first": "KNbO3", "second": "PbSnO3"}, "junction": "KNbO₃/PbSnO₃ on PbSnO₃(001)", "structure": "perovskite", "substrate": "PbSnO₃", "face": "(001)", "method": {"program": "dft", "version": "0.2.0 for most permittivities and relaxations of superlattices", "settings": "PAW at 520 eV. Each layer is relaxed in r²SCAN as a strained bulk crystal. Its band edges are those of a dielectric-dependent hybrid, which is PBE0 with its share of exact exchange set once to the inverse of the layer's electronic permittivity in r²SCAN. r²SCAN adds the shifts from a finer k-mesh and from spin–orbit coupling. The potentials at the atoms of an r²SCAN superlattice line up the two layers, whose middles are held while the interfaces relax, and the barriers are the mean of its two interfaces'."}, "check_against_measurements": {"summary": "The barrier for holes was compared with five measured junctions (Schafranek et al., 2011; Treske et al., 2015; Baniecki et al., 2017; Kim et al., 2019; Hoffmann et al., 2026), which are too few for a verdict. Two of the five are photoemission values that their authors think 0.3 and 0.4 eV too small, and two more junctions were left out since laboratories disagree. Its mean error was 0.58 eV in a value, more than the measured values' mean size of 0.34 eV, and 0.43 eV in a change between two junctions, which beats predicting no change (0.73 eV) only through one of the five. Two barriers calculated as 1.1 eV were measured as 0.16 and 0.30 eV, and one calculated as −0.54 eV as 0.15 eV. HSE06, which hadn't been chosen beforehand, did better on the same five, with 0.37 eV in a value and 0.16 eV in a change. The barrier for electrons did worse than predicting no change, with a mean error of 1.2 eV on six junctions, whose values were derived from valence offsets and gaps, or from tunnelling fits that their authors call underestimates (Kim et al., 2017 and 2019; Cho et al., 2021). Alloys and the gaps are unchecked.", "properties": {"barrier for holes": {"bar": "missed, with too few cases, an error in a change of 0.43 eV, against a bar of 0.35 and 0.73 for predicting no change, and an error in a value of 0.58 eV, against a bar of 0.17", "least_change_taken_as_resolved": "0.75 eV"}}, "failed": {"barrier for electrons": "an error in a change of 0.83 eV, against a bar of 0.13 and 0.27 for predicting no change"}}, "warnings": "An alloy is one small ordered cell, the interfaces are undoped, and the atoms don't vibrate. Whether a layer could be grown, or would relax its strain, separate or take another structure, is untested. Each bulk layer keeps a centre of inversion, so a ferroelectric is calculated unpolarised. The superlattice's free planes can polarise. In five junctions with a titanate, barring their moves in the plane changed the r²SCAN line-up by up to 0.05 eV. Relaxed in the DFT code's r²SCAN, eleven alloys' lattice constants lay from 0.1% below to 0.8% above the interpolated ones, so an alloy's strains can be out by that much. Two B cations in equal amounts are in rock-salt order, whose gap may be far from a random alloy's. The layers share an AO plane at one interface and a BO₂ plane at the other, and the barriers are the mean of the two. Those planes leave no charge even where the cations' valences differ, so any electron gas is left out.", "definitions": "The barrier for electrons is the second layer's conduction edge less the first's, and that for holes is the first's valence edge less the second's. Of the four methods, the last is the result, and the only one that the check against measurements speaks of. The substrate only sets the lattice in the plane. Strain is positive under tension, against a lattice that in an alloy is interpolated linearly between calculated ones.", "barriers_from_the_first_layer_into_the_second_eV": {"r²SCAN": {"electrons": 0.647, "holes": -0.284}, "HSE06": {"electrons": 0.604, "holes": -0.421}, "dielectric-dependent hybrid": {"electrons": 0.574, "holes": -0.336}, "that hybrid with spin–orbit coupling": {"electrons": 0.576, "holes": -0.321}}, "calculated_alignment": "staggered (type II)", "layers": [{"material": "KNbO₃", "is_an_ordered_model_of_an_alloy": false, "strains_along_the_cell_vectors_in_the_plane_percent": [1.89, 1.89], "principal_strains_in_the_plane_percent": [1.89, 1.89], "strain_along_the_growth_percent": -0.68, "mean_bonds_A": {"Nb–O": 2.019}, "mean_B_O_B_angles_degrees": {"in the plane": 179.9, "across the plane": 179.9}, "electronic_permittivity_r2scan": 5.84, "share_of_exact_exchange": 0.171, "orbitals_of_the_edges_r2scan": {"valence": {"O 2p": 1.0}, "conduction": {"Nb 4d": 1.0}}, "gap_eV": {"r²SCAN": 1.828, "HSE06": 2.695, "dielectric-dependent hybrid": 2.783, "that hybrid with spin–orbit coupling": 2.748}, "structure_before_relaxing_A": {"symbols": ["O", "O", "O", "O", "O", "O", "O", "O", "O", "O", "O", "O", "Nb", "Nb", "Nb", "Nb", "K", "K", "K", "K"], "cell": [[5.759, 0.0, 0.0], [0.0, 5.759, 0.0], [0.0, 0.0, 7.902573]], "positions": [[1.295775, 1.583725, -0.197592], [4.175275, 1.295775, 0.197592], [1.583725, 4.463225, -0.197592], [4.463225, 4.175275, 0.197592], [0.287909, 0.0, 1.975643], [2.591591, 2.8795, 1.975643], [1.295775, 1.583725, 4.148879], [4.175275, 1.295775, 3.753694], [1.583725, 4.463225, 4.148879], [4.463225, 4.175275, 3.753694], [-0.287909, 0.0, 5.92693], [3.167409, 2.8795, 5.92693], [0.0, 0.0, 0.0], [2.8795, 2.8795, 0.0], [0.0, 0.0, 3.951287], [2.8795, 2.8795, 3.951287], [2.8795, 0.0, 1.975643], [0.0, 2.8795, 1.975643], [2.8795, 0.0, 5.92693], [0.0, 2.8795, 5.92693]]}, "structure_after_relaxing_A": {"symbols": ["O", "O", "O", "O", "O", "O", "O", "O", "O", "O", "O", "O", "Nb", "Nb", "Nb", "Nb", "K", "K", "K", "K"], "cell": [[5.759, 0.0, 0.0], [0.0, 5.759, 0.0], [0.0, 0.0, 7.937488]], "positions": [[1.439562, 1.439918, 7.936064], [4.319062, 1.439582, 0.001423], [1.439938, 4.319418, 7.936064], [4.319438, 4.319082, 0.001423], [0.002006, -8.4e-05, 1.984372], [2.877494, 2.879416, 1.984372], [1.439562, 1.439918, 3.970167], [4.319062, 1.439582, 3.96732], [1.439938, 4.319418, 3.970167], [4.319438, 4.319082, 3.96732], [5.756994, 8.4e-05, 5.953116], [2.881506, 2.879584, 5.953116], [0.0, -0.0, -0.0], [2.8795, 2.8795, -0.0], [0.0, 0.0, 3.968744], [2.8795, 2.8795, 3.968744], [2.879347, 0.00027, 1.984372], [0.000153, 2.87977, 1.984372], [2.879653, -0.00027, 5.953116], [-0.000153, 2.87923, 5.953116]]}}, {"material": "PbSnO₃", "is_an_ordered_model_of_an_alloy": false, "strains_along_the_cell_vectors_in_the_plane_percent": [0.0, 0.0], "principal_strains_in_the_plane_percent": [0.0, 0.0], "strain_along_the_growth_percent": -0.24, "mean_bonds_A": {"Sn–O": 2.066}, "mean_B_O_B_angles_degrees": {"in the plane": 160.4, "across the plane": 159.3}, "electronic_permittivity_r2scan": 5.58, "share_of_exact_exchange": 0.179, "orbitals_of_the_edges_r2scan": {"valence": {"O 2p": 0.794, "Pb 6s": 0.194, "Pb 6p": 0.005}, "conduction": {"O 2s": 0.125, "O 2p": 0.263, "Sn 5s": 0.56, "Pb 6s": 0.045, "Pb 6p": 0.006}}, "gap_eV": {"r²SCAN": 2.191, "HSE06": 2.878, "dielectric-dependent hybrid": 3.022, "that hybrid with spin–orbit coupling": 3.003}, "structure_before_relaxing_A": {"symbols": ["O", "O", "O", "O", "O", "O", "O", "O", "O", "O", "O", "O", "Sn", "Sn", "Sn", "Sn", "Pb", "Pb", "Pb", "Pb"], "cell": [[5.759, 0.0, 0.0], [0.0, 5.759, 0.0], [0.0, 0.0, 8.144]], "positions": [[1.295775, 1.583725, -0.203611], [4.175275, 1.295775, 0.203611], [1.583725, 4.463225, -0.203611], [4.463225, 4.175275, 0.203611], [0.287934, 0.0, 2.036], [2.591566, 2.8795, 2.036], [1.295775, 1.583725, 4.275611], [4.175275, 1.295775, 3.868389], [1.583725, 4.463225, 4.275611], [4.463225, 4.175275, 3.868389], [-0.287934, 0.0, 6.108], [3.167434, 2.8795, 6.108], [0.0, 0.0, 0.0], [2.8795, 2.8795, 0.0], [0.0, 0.0, 4.072], [2.8795, 2.8795, 4.072], [2.8795, 0.0, 2.036], [0.0, 2.8795, 2.036], [2.8795, 0.0, 6.108], [0.0, 2.8795, 6.108]]}, "structure_after_relaxing_A": {"symbols": ["O", "O", "O", "O", "O", "O", "O", "O", "O", "O", "O", "O", "Sn", "Sn", "Sn", "Sn", "Pb", "Pb", "Pb", "Pb"], "cell": [[5.759, 0.0, 0.0], [0.0, 5.759, 0.0], [0.0, 0.0, 8.124748]], "positions": [[1.300225, 1.57681, 7.831419], [4.179725, 1.30269, 0.293329], [1.579275, 4.45631, 7.831419], [4.458775, 4.18219, 0.293329], [0.369822, 0.029134, 2.031187], [2.509678, 2.908634, 2.031187], [1.300225, 1.57681, 4.355703], [4.179725, 1.30269, 3.769045], [1.579275, 4.45631, 4.355703], [4.458775, 4.18219, 3.769045], [5.389178, -0.029134, 6.093561], [3.249322, 2.850366, 6.093561], [0.0, -0.0, 0.0], [2.8795, 2.8795, 0.0], [0.0, -0.0, 4.062374], [2.8795, 2.8795, 4.062374], [2.92934, -0.06949, 2.031187], [-0.04984, 2.81001, 2.031187], [2.82966, 0.06949, 6.093561], [0.04984, 2.94899, 6.093561]]}}], "superlattice": {"thicknesses_A": {"KNbO₃": 21.8, "PbSnO₃": 26.4}, "atoms_held": [1, 3, 6, 8, 11, 14, 17, 20, 23, 26, 29, 31, 34, 36, 39, 42, 45, 48, 51, 53, 56, 59, 63, 66, 70, 73, 76, 79, 82, 85, 89, 92, 95, 98, 102, 105, 108, 111, 115, 118], "structure_before_relaxing_A": {"symbols": ["O", "O", "O", "O", "O", "O", "O", "O", "O", "O", "O", "O", "O", "O", "O", "O", "O", "O", "O", "O", "O", "O", "O", "O", "O", "O", "O", "O", "O", "O", "O", "O", "O", "Nb", "Nb", "Nb", "Nb", "Nb", "Nb", "Nb", "Nb", "Nb", "Nb", "Nb", "K", "K", "K", "K", "K", "K", "K", "K", "K", "K", "K", "O", "O", "O", "O", "O", "O", "O", "O", "O", "O", "O", "O", "O", "O", "O", "O", "O", "O", "O", "O", "O", "O", "O", "O", "O", "O", "O", "O", "O", "O", "O", "O", "O", "O", "O", "O", "O", "O", "O", "Sn", "Sn", "Sn", "Sn", "Sn", "Sn", "Sn", "Sn", "Sn", "Sn", "Sn", "Sn", "Sn", "Pb", "Pb", "Pb", "Pb", "Pb", "Pb", "Pb", "Pb", "Pb", "Pb", "Pb", "Pb", "Pb"], "cell": [[5.759, 0.0, 0.0], [0.0, 5.759, 0.0], [0.0, 0.0, 48.233523]], "positions": [[1.439562, 1.439918, 48.232099], [1.439562, 1.439918, 7.936064], [1.439562, 1.439918, 15.873552], [4.319062, 1.439582, 7.938911], [4.319062, 1.439582, 15.876399], [1.439938, 4.319418, 48.232099], [1.439938, 4.319418, 7.936064], [1.439938, 4.319418, 15.873552], [4.319438, 4.319082, 7.938911], [4.319438, 4.319082, 15.876399], [0.002006, 5.758916, 1.984372], [0.002006, 5.758916, 9.92186], [0.002006, 5.758916, 17.859348], [2.877494, 2.879416, 1.984372], [2.877494, 2.879416, 9.92186], [2.877494, 2.879416, 17.859348], [1.439562, 1.439918, 3.970167], [1.439562, 1.439918, 11.907655], [1.439562, 1.439918, 19.845143], [4.319062, 1.439582, 3.96732], [4.319062, 1.439582, 11.904808], [4.319062, 1.439582, 19.842296], [1.439938, 4.319418, 3.970167], [1.439938, 4.319418, 11.907655], [1.439938, 4.319418, 19.845143], [4.319438, 4.319082, 3.96732], [4.319438, 4.319082, 11.904808], [4.319438, 4.319082, 19.842296], [5.756994, 8.4e-05, 5.953116], [5.756994, 8.4e-05, 13.890604], [2.881506, 2.879584, 5.953116], [2.881506, 2.879584, 13.890604], [2.881506, 2.879584, 21.828092], [0.0, 0.0, 0.0], [0.0, 0.0, 7.937488], [0.0, 0.0, 15.874976], [2.8795, 2.8795, 7.937488], [2.8795, 2.8795, 15.874976], [0.0, 0.0, 3.968744], [0.0, 0.0, 11.906232], [0.0, 0.0, 19.84372], [2.8795, 2.8795, 3.968744], [2.8795, 2.8795, 11.906232], [2.8795, 2.8795, 19.84372], [2.879347, 0.00027, 1.984372], [2.879347, 0.00027, 9.92186], [2.879347, 0.00027, 17.859348], [0.000153, 2.87977, 1.984372], [0.000153, 2.87977, 9.92186], [0.000153, 2.87977, 17.859348], [2.879653, 5.75873, 5.953116], [2.879653, 5.75873, 13.890604], [5.758847, 2.87923, 5.953116], [5.758847, 2.87923, 13.890604], [5.758847, 2.87923, 21.828092], [1.300225, 1.57681, 23.56595], [1.300225, 1.57681, 31.690698], [1.300225, 1.57681, 39.815446], [4.179725, 1.30269, 24.152608], [4.179725, 1.30269, 32.277356], [4.179725, 1.30269, 40.402104], [4.179725, 1.30269, 0.293329], [1.579275, 4.45631, 23.56595], [1.579275, 4.45631, 31.690698], [1.579275, 4.45631, 39.815446], [4.458775, 4.18219, 24.152608], [4.458775, 4.18219, 32.277356], [4.458775, 4.18219, 40.402104], [4.458775, 4.18219, 0.293329], [0.369822, 0.029134, 25.890466], [0.369822, 0.029134, 34.015214], [0.369822, 0.029134, 42.139962], [2.509678, 2.908634, 25.890466], [2.509678, 2.908634, 34.015214], [2.509678, 2.908634, 42.139962], [1.300225, 1.57681, 28.214982], [1.300225, 1.57681, 36.33973], [1.300225, 1.57681, 44.464478], [4.179725, 1.30269, 27.628324], [4.179725, 1.30269, 35.753072], [4.179725, 1.30269, 43.87782], [1.579275, 4.45631, 28.214982], [1.579275, 4.45631, 36.33973], [1.579275, 4.45631, 44.464478], [4.458775, 4.18219, 27.628324], [4.458775, 4.18219, 35.753072], [4.458775, 4.18219, 43.87782], [5.389178, 5.729866, 21.828092], [5.389178, 5.729866, 29.95284], [5.389178, 5.729866, 38.077588], [5.389178, 5.729866, 46.202336], [3.249322, 2.850366, 29.95284], [3.249322, 2.850366, 38.077588], [3.249322, 2.850366, 46.202336], [0.0, 0.0, 23.859279], [0.0, 0.0, 31.984027], [0.0, 0.0, 40.108775], [2.8795, 2.8795, 23.859279], [2.8795, 2.8795, 31.984027], [2.8795, 2.8795, 40.108775], [2.8795, 2.8795, 0.0], [0.0, 0.0, 27.921653], [0.0, 0.0, 36.046401], [0.0, 0.0, 44.171149], [2.8795, 2.8795, 27.921653], [2.8795, 2.8795, 36.046401], [2.8795, 2.8795, 44.171149], [2.92934, 5.68951, 25.890466], [2.92934, 5.68951, 34.015214], [2.92934, 5.68951, 42.139962], [5.70916, 2.81001, 25.890466], [5.70916, 2.81001, 34.015214], [5.70916, 2.81001, 42.139962], [2.82966, 0.06949, 21.828092], [2.82966, 0.06949, 29.95284], [2.82966, 0.06949, 38.077588], [2.82966, 0.06949, 46.202336], [0.04984, 2.94899, 29.95284], [0.04984, 2.94899, 38.077588], [0.04984, 2.94899, 46.202336]]}, "structure_after_relaxing_A": {"symbols": ["O", "O", "O", "O", "O", "O", "O", "O", "O", "O", "O", "O", "O", "O", "O", "O", "O", "O", "O", "O", "O", "O", "O", "O", "O", "O", "O", "O", "O", "O", "O", "O", "O", "Nb", "Nb", "Nb", "Nb", "Nb", "Nb", "Nb", "Nb", "Nb", "Nb", "Nb", "K", "K", "K", "K", "K", "K", "K", "K", "K", "K", "K", "O", "O", "O", "O", "O", "O", "O", "O", "O", "O", "O", "O", "O", "O", "O", "O", "O", "O", "O", "O", "O", "O", "O", "O", "O", "O", "O", "O", "O", "O", "O", "O", "O", "O", "O", "O", "O", "O", "O", "Sn", "Sn", "Sn", "Sn", "Sn", "Sn", "Sn", "Sn", "Sn", "Sn", "Sn", "Sn", "Sn", "Pb", "Pb", "Pb", "Pb", "Pb", "Pb", "Pb", "Pb", "Pb", "Pb", "Pb", "Pb", "Pb"], "cell": [[5.759, 0.0, 0.0], [0.0, 5.759, 0.0], [0.0, 0.0, 48.233523]], "positions": [[1.425059, 1.408186, 48.06689], [1.439562, 1.439918, 7.936064], [1.403578, 1.414109, 15.865661], [4.319062, 1.439582, 7.938911], [4.285041, 1.464588, 15.882764], [1.450679, 4.378714, 48.057996], [1.439938, 4.319418, 7.936064], [1.40406, 4.344145, 15.863673], [4.319438, 4.319082, 7.938911], [4.284849, 4.294917, 15.880922], [0.050229, 5.770358, 1.972449], [0.002006, 5.758916, 9.92186], [-0.021175, 5.753991, 17.856675], [2.795702, 2.873593, 2.035284], [2.877494, 2.879416, 9.92186], [2.801667, 2.881786, 17.843645], [1.405101, 1.414522, 4.005539], [1.439562, 1.439918, 11.907655], [1.409836, 1.406432, 19.868111], [4.296042, 1.461873, 3.962789], [4.319062, 1.439582, 11.904808], [4.286423, 1.463351, 19.765028], [1.405104, 4.35286, 3.998983], [1.439938, 4.319418, 11.907655], [1.406392, 4.343348, 19.869632], [4.294916, 4.302261, 3.959534], [4.319438, 4.319082, 11.904808], [4.278942, 4.304255, 19.779824], [5.726603, 0.000643, 5.961072], [5.756994, 8.4e-05, 13.890604], [2.867705, 2.881635, 5.959839], [2.881506, 2.879584, 13.890604], [2.965378, 2.825002, 21.779537], [-0.049087, 0.033488, 0.0265], [0.0, 0.0, 7.937488], [0.179502, -0.000755, 15.8705], [2.8795, 2.8795, 7.937488], [3.05694, 2.879863, 15.875493], [0.182739, 0.005051, 3.995012], [0.0, 0.0, 11.906232], [0.165414, 0.000125, 19.829909], [3.06409, 2.881873, 3.958326], [2.8795, 2.8795, 11.906232], [3.060856, 2.88805, 19.823058], [2.91557, 0.002496, 1.992904], [2.879347, 0.00027, 9.92186], [2.965416, 0.002681, 17.840481], [0.057591, 2.896074, 1.992244], [0.000153, 2.87977, 9.92186], [0.092513, 2.878613, 17.846231], [2.92915, 5.760333, 5.977438], [2.879653, 5.75873, 13.890604], [5.803693, 2.881874, 5.979266], [5.758847, 2.87923, 13.890604], [5.817747, 2.905111, 21.830896], [1.340363, 1.537349, 23.73809], [1.300225, 1.57681, 31.690698], [1.290178, 1.584365, 39.836014], [4.120992, 1.217255, 23.935217], [4.179725, 1.30269, 32.277356], [4.162954, 1.286224, 40.391386], [4.373062, 1.432489, 0.021395], [1.67205, 4.525989, 23.662754], [1.579275, 4.45631, 31.690698], [1.593644, 4.469135, 39.835402], [4.486965, 4.151118, 24.021909], [4.458775, 4.18219, 32.277356], [4.478336, 4.160222, 40.386169], [4.377753, 4.347851, 0.053307], [0.309034, -0.174476, 25.888446], [0.369822, 0.029134, 34.015214], [0.353551, -0.009287, 42.138271], [2.586356, 3.015834, 25.890876], [2.509678, 2.908634, 34.015214], [2.535467, 2.940493, 42.140119], [1.265683, 1.614904, 28.135823], [1.300225, 1.57681, 36.33973], [1.239352, 1.634471, 44.412381], [4.137011, 1.255259, 27.661682], [4.179725, 1.30269, 35.753072], [4.121709, 1.239428, 43.955992], [1.620515, 4.492221, 28.182476], [1.579275, 4.45631, 36.33973], [1.659358, 4.531822, 44.38741], [4.531461, 4.113709, 27.701756], [4.458775, 4.18219, 35.753072], [4.54386, 4.09415, 43.976247], [5.555105, 5.752812, 21.773636], [5.399557, 5.709865, 29.954433], [5.389178, 5.729866, 38.077588], [5.588933, 5.678264, 46.21598], [3.244831, 2.845578, 29.956357], [3.249322, 2.850366, 38.077588], [3.174087, 2.9694, 46.19937], [0.028364, -0.002497, 23.838808], [0.0, 0.0, 31.984027], [-0.011573, 0.001846, 40.10536], [2.874003, 2.8731, 23.847533], [2.8795, 2.8795, 31.984027], [2.886161, 2.874242, 40.104391], [2.875061, 2.886374, 0.006202], [-0.014487, 0.017528, 27.924164], [0.0, 0.0, 36.046401], [-0.002374, 0.009675, 44.168961], [2.895997, 2.870117, 27.92673], [2.8795, 2.8795, 36.046401], [2.863117, 2.859299, 44.171804], [2.834326, 5.641369, 25.840251], [2.92934, 5.68951, 34.015214], [2.874145, 5.655604, 42.148527], [5.74842, 2.971434, 25.886357], [5.70916, 2.81001, 34.015214], [5.722782, 2.829086, 42.146254], [2.968777, 0.097738, 21.974447], [2.835232, 0.072938, 29.948661], [2.82966, 0.06949, 38.077588], [2.759866, -0.053459, 46.249176], [0.033709, 2.981695, 29.937935], [0.04984, 2.94899, 38.077588], [-0.072342, 3.000559, 46.226173]]}}, "run_times": ["r²SCAN relaxation of a strained layer in the DFT code, 4 runs (20 atoms): 21 to 63 s each on 16 vCPUs (AMD EPYC, Intel Xeon).", "r²SCAN bands and permittivity of a strained layer in the DFT code, 2 runs (20 atoms): 64 to 135 s each on 16 vCPUs (AMD EPYC).", "r²SCAN, HSE06, dielectric-dependent hybrid and spin–orbit levels of a strained layer in the DFT code, 2 runs (20 atoms): 162 to 183 s each on 16 vCPUs (AMD EPYC).", "r²SCAN relaxation of the superlattice (120 atoms): 294 s on 16 vCPUs (AMD EPYC)."]}